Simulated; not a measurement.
{"formula": "C8H8O4F2", "space_group": "P-1", "property": "spin–orbit splittings at the band edges", "method": {"name": "r²SCAN with spin–orbit coupling", "program": "dft", "known_error": "In our tests on 11 semiconductors with no atom heavier than tellurium, r²SCAN's split-off energies were typically 5% under the measured ones (in Carrier and Wei, arXiv:cond-mat/0403409), while its gaps are usually too narrow, and its spin splittings have had only one test against measurement (Sakano et al., arXiv:1205.3005)."}, "notes": ["The bands, and so the gap, were made self-consistent with spin–orbit coupling, with no atom moved.", "The crystal has an inversion, which with time reversal keeps every level twofold, so no band's spins are split.", "Coordinates of k are in the reciprocal axes of the conventional cell.", "The remaining notes are on the crystal's structure and ground state.", "In a crystal of molecules, the gap in r²SCAN+rVV10 was typically 35 to 45% narrower than by G₀W₀ in our tests."], "values": {"r²SCAN_gap_without_the_coupling_eV": 2.48, "r²SCAN_gap_with_the_coupling_eV": 2.48, "valence_top_at": "near k = (0, 0.42, 0.04)", "conduction_bottom_at": "Γ", "valence_spin_splitting_meV": 0, "valence_spin_splitting_coefficient_α_eV_Å": 0, "conduction_spin_splitting_meV": 0, "conduction_spin_splitting_coefficient_α_eV_Å": 0}, "structure": {"cell": {"a": 5.5, "b": 6.356, "c": 6.176, "alpha": 104.88, "beta": 106.74, "gamma": 95.74}, "sites": [["C", "2i", 0.0589, 0.4128, 0.033], ["C", "2i", 0.167, 0.8261, 0.5889], ["C", "2i", 0.3103, 0.4423, 0.1581], ["C", "2i", 0.439, 0.2651, 0.2257], ["H", "2i", -0.0281, 0.7353, 0.4873], ["H", "2i", 0.0542, 0.7524, 0.0186], ["H", "2i", 0.1686, 0.953, 0.7463], ["H", "2i", 0.2546, 0.9001, 0.4818], ["O", "2i", 0.3262, 0.0771, 0.1815], ["O", "2i", 0.309, 0.6621, 0.6602], ["F", "2i", 0.4647, 0.6416, 0.2283]], "relaxed_in": "r²SCAN+rVV10", "starting_structure": "a measured one from the Crystallography Open Database"}, "ground_state": {"method": "r²SCAN+rVV10", "program": "dft", "energy_above_hull_meV_per_atom": 305, "magnetic_order": "none"}, "notes_on_the_results": {"notes": ["Without the coupling, neither edge is a threefold level that lies clear of the other bands, so no split-off energy is given.", "The remaining notes are on the crystal's structure and ground state.", "Its volume ends 10% smaller and its cell's c ends 6% shorter than in the measured structure from which it began. The calculation leaves out thermal and zero-point expansion."]}, "run_times": {"this_property": ["r²SCAN single point (22 atoms, 48 k-points): 6 s on 4 vCPUs (AMD EPYC).", "r²SCAN single point (22 atoms, 210 k-points): 9 s on 16 vCPUs (AMD EPYC).", "r²SCAN single point with band energies (22 atoms, 48 k-points, bands at 149 k-points): 9 s on 16 vCPUs (AMD EPYC).", "r²SCAN single point with band energies (22 atoms, 48 k-points, bands at 14 k-points): 9 s on 4 vCPUs (AMD EPYC).", "r²SCAN+SOC single point with band energies (22 atoms, 48 k-points, with a search for the band edges over many further k-points): 10 s on 16 vCPUs (AMD EPYC).", "Together these used 8.5 vCPU-minutes."]}}